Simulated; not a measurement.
{"formula": "Sr2GaN", "space_group": "Pnma", "property": "electric field gradients and quadrupole couplings", "method": {"name": "r²SCAN+rVV10", "program": "dft", "known_error": "In our tests on 74 crystals, 83 quadrupole couplings of various elements lay typically 10% from the measured ones, and within 25% four times in five, though small ones can be far off."}, "notes": ["The gradients are for atoms at rest. Vzz is the tensor's principal value of largest size. A coupling is the size of eQVzz/h, for the isotope's tabulated quadrupole moment Q (Stone, IAEA, INDC(NDS)-0833, 2021). A site's number counts its element's sites in the structure's order."], "caution": "Some of these results are doubtful; see the notes after them.", "values": {"sites": {"Sr1": {"Vzz_1e21_V_per_m2": -15.4, "asymmetry": 0.23, "isotope": "87Sr", "quadrupole_coupling_size_MHz": 114, "highest_NQR_line_MHz": 18.9}, "Sr2": {"Vzz_1e21_V_per_m2": -11.6, "asymmetry": 0.84, "isotope": "87Sr", "quadrupole_coupling_size_MHz": 85.4, "highest_NQR_line_MHz": 13.4}, "Ga": {"Vzz_1e21_V_per_m2": -13.2, "asymmetry": 0.29, "Vzz_axis": "towards a neighbouring N", "isotope": "69Ga", "quadrupole_coupling_size_MHz": 54.8, "highest_NQR_line_MHz": 27.8}, "N": {"Vzz_1e21_V_per_m2": 2.18, "asymmetry": 0.31, "isotope": "14N", "quadrupole_coupling_size_MHz": 1.08, "highest_NQR_line_MHz": 0.892}}}, "structure": {"cell": {"a": 7.238, "b": 5.318, "c": 10.036}, "sites": [["Sr", "4c", 0.047, 0.25, 0.2133], ["Sr", "4c", 0.1488, 0.25, 0.5737], ["Ga", "4c", 0.2018, 0.25, 0.914], ["N", "4c", 0.3471, 0.25, 0.0748]], "relaxed_in": "r²SCAN+rVV10", "starting_structure": "a calculated one from the Alexandria database"}, "ground_state": {"method": "r²SCAN+rVV10", "program": "dft", "energy_above_hull_meV_per_atom": 37, "magnetic_order": "none"}, "notes_on_the_results": {"notes": ["By Löwdin's projections, Ga's p orbital along the axis of Vzz holds 0.68 electrons, and the two across it 0.68 each on average. These counts move charge from anions to cations, so they compare only between sites with like neighbours, and to about 0.03 electron. In our tests an imbalance of under 0.2 electron followed the gradient poorly.", "At Sr1, Sr2 and N, a coarser mesh of k-points may change the gradient by up to a quarter, or by 0.04 × 10²¹ V/m² where it is small.", "Where the asymmetry is near 1, Vzz's sign and axis say little."]}, "run_times": {"this_property": ["r²SCAN+rVV10 single point with electric field gradients, 2 runs (16 atoms): 15 s (240 k-points) and 21 s (490 k-points) on 16 vCPUs (AMD EPYC).", "r²SCAN+rVV10 single point (16 atoms, 240 k-points): 22 s on 16 vCPUs (AMD EPYC).", "Together these used 15 vCPU-minutes."]}}